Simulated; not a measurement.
{"material": "amorphous SiO₂/largely crystalline HfO₂ with an oxide layer of 75% Na and 25% Ga", "family": "dipole layers between amorphous silica and largely crystalline hafnia", "design": {"dopant": "Ga", "codopant": "Na", "share": 75}, "added_cations_1e14_per_cm2": {"Ga": 1.81, "Na": 5.44}, "method": "Learned potentials made this structure. NEP89 quenched the two films, and PET-MAD relaxed them, and then, with every mass set to 25 u, melted the middle of the stack at 5000 K, held it at 3200 K for 4.5 ps, cooled it to 1400 K in 9 ps and then to 100 K, and relaxed it. r²SCAN at 500 eV (PAW, Γ point, dipole correction) then relaxed it for up to 12 steps, towards 0.12 eV/Å. Atoms tagged 0 stayed where the potentials put them, and those tagged 2 moved as one body. The undoped stacks' and crystalline oxides' values were calculated beforehand in the DFT code, with the same PAW files. A threshold shift is the vacuum step of a blank, which is the same stack with a layer of HfO₂, less this stack's.", "check_against_measurements": "This method missed its check: for six elements, differences between mean shifts were 0.32 V off, where 0.25 was allowed and predicting no change gives 0.44. That supports a large change's direction, and not its size. The other quantities are unchecked. No measured shift was compared for Ga. No measured shift was compared for Na.", "limits": "There is no silicon channel, gate metal or fixed charge, and the layer was put at the interface by hand. The potentials have no explicit long-range electrostatics. PET-MAD's energies favour large dipoles more than r²SCAN's do, so it probably exaggerates differences between layers. The slab's free faces can set its gap. The melt's height is fixed by an assumed volume for each oxide, which the added thickness mostly repeats.", "note": "This is one small glass. Its step scatters from glass to glass by 0.6 to 1.2 V, depending on the layer, so only the mean of many is a prediction. A state's shares are as the DFT code divides it among the atoms, and another division would give other shares.", "zero_of_the_shifts": "The blank only adds HfO₂ to HfO₂, which should shift nothing, yet its vacuum step lies 0.26 ± 0.05 V from that of the stack with no layer, for an unknown cause. So the zero of these shifts is unsure by about that much, and those from the blank were mostly more negative than the measured ones.", "threshold_shift_of_all_cells_V": {"mean": -1.174, "standard_error": 0.081, "cells": 125, "mean_from_the_stack_with_no_layer": -0.91}, "r2SCAN": {"vacuum_step_hafnia_less_silica_eV": -1.002, "slab_gap_eV": 3.398, "highest_filled_state_shares": {"O": 0.95, "Si": 0.0, "Hf": 0.04, "Na": 0.01, "Ga": 0.0}, "lowest_empty_state_shares": {"O": 0.53, "Si": 0.02, "Hf": 0.25, "Na": 0.15, "Ga": 0.05}, "threshold_shift_V": -0.673, "largest_force_left_eV_per_angstrom": 0.114, "dopants": {"Ga": {"effective_coordination_number": 3.9, "oxygen_bond_angstrom": 1.846, "share_of_its_oxygens_on_Si": 0.43, "share_of_its_oxygens_on_Hf": 0.57}, "Na": {"effective_coordination_number": 3.91, "oxygen_bond_angstrom": 2.334, "share_of_its_oxygens_on_Si": 0.67, "share_of_its_oxygens_on_Hf": 0.54}}, "Si_O_Si_bridges": 42, "oxygens_on_one_Si": 13, "O_O_bonds": 0}, "structure_from_the_learned_potentials": {"cell_angstrom": [10.5, 10.5, 29.0], "elements": "O O O Si O O O Si Si Si O O O O Si O O O O O O O O O O Si Si O O O Si Si O Si O O Si O O O Si Si Si O Si O O Si O O O O O O O O Si O Si O O Si Si O Si O Si Si O Si O O O Hf O O Hf O O Hf O O O Hf O O Hf Hf Hf O O Hf Hf O O O Hf Hf O O O O O O O Hf O Hf Hf Hf O O O O O O O Hf O O Hf O O Hf O Hf O O O Hf Hf O Hf O O O O O O O O Hf Hf O Na Na O Na Ga Na O Na O O O O Ga Na", "tags": "10011101101011011000001010011010111000100000101001110010001011000011011122122111111212222111221121222212211112121222111122112111111121211222212111111111111111", "positions_angstrom": [[8.157, 1.291, 14.649], [8.244, 7.063, 5.493], [1.873, 1.411, 7.312], [2.185, 4.417, 11.05], [1.958, 4.549, 12.658], [2.304, 5.954, 10.43], [1.326, 9.439, 7.581], [7.255, 6.08, 11.417], [10.166, 2.828, 9.934], [7.905, 9.722, 8.788], [8.071, 4.422, 11.797], [9.821, 8.393, 6.771], [8.233, 6.898, 12.434], [3.415, 3.074, 14.362], [4.308, 3.884, 6.701], [0.579, 1.558, 13.894], [6.001, 3.053, 10.309], [9.495, 9.501, 9.118], [7.973, 9.884, 5.577], [5.726, 4.216, 5.978], [7.394, 2.097, 5.845], [3.8, 10.243, 7.806], [0.723, 9.459, 13.621], [7.485, 3.846, 7.894], [7.516, 5.916, 9.765], [7.238, 3.66, 6.282], [0.405, 1.994, 7.061], [1.182, 3.403, 10.362], [5.876, 5.156, 11.868], [1.698, 5.361, 8.048], [1.484, 8.002, 13.622], [2.68, 9.256, 8.429], [3.684, 3.818, 10.889], [2.976, 9.52, 11.481], [9.621, 1.937, 11.095], [7.784, 0.582, 7.907], [1.443, 4.853, 6.517], [3.001, 4.612, 6.007], [6.462, 2.524, 12.807], [8.394, 4.509, 5.503], [8.338, 4.94, 8.752], [3.43, 1.327, 7.702], [1.965, 6.646, 8.987], [0.536, 7.417, 9.044], [6.166, 9.062, 11.29], [4.382, 4.26, 8.305], [9.454, 4.24, 9.644], [0.031, 8.687, 8.174], [7.431, 8.528, 7.75], [2.374, 9.599, 9.991], [2.444, 8.16, 12.249], [4.588, 9.547, 11.38], [0.649, 3.451, 6.425], [0.347, 5.81, 5.714], [6.964, 9.784, 10.071], [4.195, 2.248, 6.614], [9.213, 5.822, 6.029], [9.158, 5.789, 7.656], [6.642, 3.707, 11.704], [9.852, 1.128, 6.181], [3.975, 5.7, 13.992], [1.588, 0.344, 13.704], [8.248, 0.815, 6.354], [3.086, 7.684, 8.368], [8.273, 8.459, 6.334], [10.147, 2.132, 8.457], [2.824, 4.558, 14.085], [4.543, 3.281, 9.614], [3.798, 1.894, 9.174], [6.772, 2.19, 14.409], [2.483, 0.346, 12.301], [6.158, 7.479, 11.204], [9.167, 1.107, 21.231], [5.244, 9.943, 21.932], [5.668, 1.019, 14.709], [3.97, 2.801, 23.13], [5.443, 6.264, 21.619], [3.39, 4.516, 18.007], [9.609, 7.918, 20.707], [5.305, 4.573, 18.487], [0.526, 7.445, 16.594], [7.458, 4.447, 17.943], [3.675, 7.822, 17.186], [2.863, 7.826, 22.876], [2.678, 0.198, 14.901], [1.075, 4.477, 21.437], [5.337, 2.731, 21.589], [7.797, 1.064, 22.768], [0.406, 6.473, 21.419], [5.642, 8.323, 14.946], [0.373, 2.798, 19.615], [3.235, 1.831, 15.989], [2.623, 4.48, 22.739], [3.424, 9.781, 23.325], [8.962, 3.957, 20.83], [7.188, 7.034, 20.647], [0.005, 2.675, 21.696], [4.222, 1.068, 18.935], [6.043, 8.212, 22.421], [6.892, 6.051, 23.117], [3.83, 4.384, 21.094], [6.358, 4.449, 21.212], [1.92, 6.291, 19.876], [8.757, 9.585, 22.73], [1.169, 8.422, 21.967], [0.176, 5.527, 16.1], [5.323, 2.767, 19.496], [0.92, 1.169, 18.291], [2.035, 4.243, 19.376], [8.018, 7.686, 22.291], [0.358, 10.49, 16.556], [9.166, 2.734, 23.249], [6.756, 3.556, 15.187], [1.492, 2.81, 23.302], [1.594, 6.235, 23.18], [1.147, 0.818, 21.761], [4.706, 9.585, 19.452], [4.391, 6.963, 15.527], [1.415, 2.4, 16.601], [2.584, 2.174, 19.257], [10.255, 9.914, 21.168], [3.897, 7.854, 21.218], [2.792, 0.312, 17.548], [6.876, 9.789, 14.494], [6.181, 0.121, 23.507], [9.151, 3.668, 18.78], [2.55, 7.968, 14.852], [4.747, 1.962, 17.201], [9.424, 2.048, 17.651], [3.363, 7.806, 19.217], [10.01, 1.843, 15.656], [1.766, 8.727, 18.637], [7.929, 4.377, 22.615], [5.635, 5.721, 16.598], [6.46, 1.002, 21.203], [0.121, 4.874, 18.081], [8.559, 8.876, 14.712], [6.691, 2.816, 23.098], [9.322, 6.11, 22.627], [3.847, 1.004, 21.254], [4.048, 6.092, 23.138], [1.808, 9.014, 16.643], [2.723, 1.2, 22.9], [10.36, 10.324, 19.286], [6.469, 8.012, 18.855], [9.137, 0.038, 11.958], [1.899, 5.034, 15.316], [9.934, 3.505, 12.813], [8.967, 7.247, 14.036], [4.301, 1.757, 12.636], [9.806, 3.765, 15.376], [4.18, 6.522, 11.839], [4.973, 6.298, 19.406], [0.319, 6.895, 13.775], [6.891, 9.753, 12.56], [8.653, 6.116, 15.545], [7.308, 4.981, 16.111], [10.029, 8.186, 18.468]]}, "structure_after_r2SCAN": {"cell_angstrom": [10.5, 10.5, 29.0], "elements": "O O O Si O O O Si Si Si O O O O Si O O O O O O O O O O Si Si O O O Si Si O Si O O Si O O O Si Si Si O Si O O Si O O O O O O O O Si O Si O O Si Si O Si O Si Si O Si O O O Hf O O Hf O O Hf O O O Hf O O Hf Hf Hf O O Hf Hf O O O Hf Hf O O O O O O O Hf O Hf Hf Hf O O O O O O O Hf O O Hf O O Hf O Hf O O O Hf Hf O Hf O O O O O O O O Hf Hf O Na Na O Na Ga Na O Na O O O O Ga Na", "tags": "10011101101011011000001010011010111000100000101001110010001011000011011122122111111212222111221121222212211112121222111122112111111121211222212111111111111111", "positions_angstrom": [[8.02, 1.429, 14.618], [8.244, 7.063, 5.493], [1.873, 1.411, 7.312], [2.158, 4.435, 11.043], [1.869, 4.642, 12.628], [2.318, 5.961, 10.418], [1.326, 9.439, 7.581], [7.185, 6.151, 11.354], [10.154, 2.828, 9.93], [7.905, 9.722, 8.788], [7.997, 4.506, 11.773], [9.821, 8.393, 6.771], [8.134, 6.995, 12.375], [3.303, 3.244, 14.339], [4.308, 3.884, 6.701], [0.456, 1.678, 13.8], [5.979, 3.089, 10.29], [9.495, 9.501, 9.118], [7.973, 9.884, 5.577], [5.726, 4.216, 5.978], [7.394, 2.097, 5.845], [3.8, 10.243, 7.806], [0.571, 9.582, 13.535], [7.485, 3.846, 7.894], [7.501, 5.949, 9.719], [7.238, 3.66, 6.282], [0.405, 1.994, 7.061], [1.163, 3.415, 10.354], [5.798, 5.235, 11.788], [1.698, 5.361, 8.048], [1.32, 8.117, 13.559], [2.68, 9.256, 8.429], [3.644, 3.795, 10.901], [2.884, 9.587, 11.452], [9.578, 1.968, 11.096], [7.784, 0.582, 7.907], [1.443, 4.853, 6.517], [3.001, 4.612, 6.007], [6.348, 2.643, 12.801], [8.394, 4.509, 5.503], [8.338, 4.94, 8.752], [3.43, 1.327, 7.702], [1.965, 6.646, 8.987], [0.536, 7.417, 9.044], [6.086, 9.122, 11.24], [4.382, 4.26, 8.305], [9.445, 4.248, 9.653], [0.031, 8.687, 8.174], [7.431, 8.528, 7.75], [2.31, 9.653, 9.957], [2.297, 8.241, 12.2], [4.497, 9.565, 11.339], [0.649, 3.451, 6.425], [0.347, 5.81, 5.714], [6.929, 9.829, 10.043], [4.195, 2.248, 6.614], [9.213, 5.822, 6.029], [9.158, 5.789, 7.656], [6.572, 3.789, 11.676], [9.852, 1.128, 6.181], [3.872, 5.868, 13.922], [1.458, 0.458, 13.628], [8.248, 0.815, 6.354], [3.086, 7.684, 8.368], [8.273, 8.459, 6.334], [10.147, 2.132, 8.457], [2.725, 4.727, 14.056], [4.515, 3.288, 9.618], [3.798, 1.894, 9.174], [6.638, 2.325, 14.402], [2.403, 0.426, 12.256], [6.093, 7.542, 11.108], [8.913, 1.395, 21.154], [4.99, 10.232, 21.855], [5.522, 1.162, 14.686], [3.716, 3.089, 23.052], [5.189, 6.552, 21.542], [3.184, 4.788, 17.955], [9.361, 8.212, 20.623], [5.094, 4.839, 18.444], [0.338, 7.648, 16.494], [7.253, 4.669, 17.887], [3.488, 8.076, 17.124], [2.609, 8.115, 22.799], [2.526, 0.327, 14.846], [0.821, 4.765, 21.359], [5.083, 3.019, 21.512], [7.543, 1.352, 22.69], [0.152, 6.761, 21.342], [5.462, 8.489, 14.917], [0.162, 3.054, 19.546], [3.07, 1.982, 15.933], [2.369, 4.768, 22.662], [3.17, 10.07, 23.247], [8.722, 4.238, 20.739], [6.938, 7.322, 20.567], [-0.249, 2.963, 21.619], [4.016, 1.324, 18.88], [5.789, 8.501, 22.344], [6.638, 6.34, 23.04], [3.576, 4.672, 21.016], [6.104, 4.738, 21.135], [1.684, 6.562, 19.809], [8.503, 9.873, 22.652], [0.915, 8.71, 21.889], [0.032, 5.722, 15.996], [5.087, 3.04, 19.428], [0.734, 1.434, 18.22], [1.829, 4.514, 19.317], [7.764, 7.974, 22.214], [0.192, 10.724, 16.472], [8.912, 3.022, 23.172], [6.634, 3.692, 15.18], [1.238, 3.098, 23.224], [1.34, 6.524, 23.103], [0.893, 1.106, 21.684], [4.48, 9.848, 19.408], [4.176, 7.16, 15.486], [1.265, 2.619, 16.516], [2.378, 2.448, 19.169], [10.001, 10.202, 21.091], [3.643, 8.142, 21.141], [2.602, 0.54, 17.508], [6.706, 9.927, 14.457], [5.927, 0.409, 23.43], [8.958, 3.902, 18.7], [2.376, 8.126, 14.787], [4.574, 2.177, 17.138], [9.267, 2.318, 17.522], [3.128, 8.064, 19.148], [9.876, 2.056, 15.552], [1.527, 8.966, 18.544], [7.675, 4.666, 22.537], [5.422, 5.909, 16.534], [6.206, 1.291, 21.126], [-0.098, 5.103, 17.971], [8.385, 9.008, 14.686], [6.437, 3.105, 23.02], [9.068, 6.398, 22.55], [3.593, 1.293, 21.176], [3.794, 6.38, 23.061], [1.608, 9.224, 16.568], [2.469, 1.488, 22.823], [10.146, 10.615, 19.212], [6.204, 8.321, 18.774], [9.04, 0.167, 12.116], [1.814, 5.265, 15.274], [9.89, 3.668, 12.733], [8.792, 7.383, 13.995], [4.193, 1.863, 12.653], [9.758, 3.967, 15.157], [4.121, 6.64, 11.809], [4.736, 6.573, 19.333], [0.152, 7.015, 13.733], [6.759, 9.824, 12.53], [8.473, 6.26, 15.5], [7.092, 5.175, 16.064], [9.794, 8.476, 18.367]]}, "run_times": ["melt and quench of 2 cells with the learned potential PET-MAD, 64 runs (158 atoms): 2,685 to 6,241 s each on 4 vCPUs (AMD EPYC, Intel Xeon).", "r²SCAN relaxation, 125 runs (158 atoms): 138 to 780 s each on 16 vCPUs (AMD EPYC, Intel Xeon).", "HSE06 single point, 4 runs (158 atoms): 514 to 1,085 s each on 16 vCPUs (AMD EPYC, Intel Xeon)."]}